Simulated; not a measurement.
{"material": "amorphous SiO₂/largely crystalline HfO₂ with an oxide layer of Sr", "family": "dipole layers between amorphous silica and largely crystalline hafnia", "design": {"dopant": "Sr", "codopant": null, "share": 50}, "added_cations_1e14_per_cm2": {"Sr": 7.26}, "method": "Learned potentials made this structure. NEP89 quenched the two films, and PET-MAD relaxed them, and then, with every mass set to 25 u, melted the middle of the stack at 5000 K, held it at 3200 K for 4.5 ps, cooled it to 1400 K in 9 ps and then to 100 K, and relaxed it. r²SCAN at 500 eV (PAW, Γ point, dipole correction) then relaxed it for up to 12 steps, towards 0.12 eV/Å. Atoms tagged 0 stayed where the potentials put them, and those tagged 2 moved as one body. The undoped stacks' and crystalline oxides' values were calculated beforehand in the DFT code, with the same PAW files. A threshold shift is the vacuum step of a blank, which is the same stack with a layer of HfO₂, less this stack's.", "check_against_measurements": "This method missed its check: for six elements, differences between mean shifts were 0.32 V off, where 0.25 was allowed and predicting no change gives 0.44. That supports a large change's direction, and not its size. The other quantities are unchecked. Measured with Sr alone, in other stacks: the most negative of five caps of unknown dose (Kirsch et al., Applied Physics Letters, 2008), whose shifts were 0.25 to 0.6 V in size (Sivasubramani et al., VLSI Symposium 2007).", "limits": "There is no silicon channel, gate metal or fixed charge, and the layer was put at the interface by hand. The potentials have no explicit long-range electrostatics. PET-MAD's energies favour large dipoles more than r²SCAN's do, so it probably exaggerates differences between layers. The slab's free faces can set its gap. The melt's height is fixed by an assumed volume for each oxide, which the added thickness mostly repeats.", "note": "This is one small glass. Its step scatters from glass to glass by 0.6 to 1.2 V, depending on the layer, so only the mean of many is a prediction. A state's shares are as the DFT code divides it among the atoms, and another division would give other shares.", "zero_of_the_shifts": "The blank only adds HfO₂ to HfO₂, which should shift nothing, yet its vacuum step lies 0.26 ± 0.05 V from that of the stack with no layer, for an unknown cause. So the zero of these shifts is unsure by about that much, and those from the blank were mostly more negative than the measured ones.", "threshold_shift_of_all_cells_V": {"mean": -1.185, "standard_error": 0.085, "cells": 127, "mean_from_the_stack_with_no_layer": -0.909}, "r2SCAN": {"vacuum_step_hafnia_less_silica_eV": -0.713, "slab_gap_eV": 3.924, "highest_filled_state_shares": {"O": 0.94, "Si": 0.0, "Hf": 0.04, "Sr": 0.02}, "lowest_empty_state_shares": {"O": 0.57, "Si": 0.04, "Hf": 0.1, "Sr": 0.29}, "threshold_shift_V": -0.285, "largest_force_left_eV_per_angstrom": 0.07, "dopants": {"Sr": {"effective_coordination_number": 5.01, "oxygen_bond_angstrom": 2.488, "share_of_its_oxygens_on_Si": 0.45, "share_of_its_oxygens_on_Hf": 0.61}}, "Si_O_Si_bridges": 45, "oxygens_on_one_Si": 7, "O_O_bonds": 0}, "structure_from_the_learned_potentials": {"cell_angstrom": [10.5, 10.5, 29.0], "elements": "O O Si Si Si Si O Si O O O Si O O O O O O O O Si Si Si Si O O O O O O O Si O O O O O O Si O Si O O O Si Si Si Si O O Si Si Si O O O Si O O O O O O Si Si Si O O O O O O Hf O O O Hf O Hf O O Hf Hf O Hf O O O O Hf O Hf Hf O O O O O O O O O O O O O O O O Hf O O Hf Hf O Hf O O O O Hf Hf Hf O Hf Hf Hf Hf O O O O O O Hf O O O O Hf Hf O O Hf O Sr O Sr O Sr O O Sr Sr O O Sr Sr Sr O", "tags": "0100001111100111010100100100001000100110110110111110111110110001001100001121112222212221222111221122212121111112122221121212122112112221121121211111111111111111", "positions_angstrom": [[1.488, 1.186, 6.88], [3.474, 1.392, 9.853], [5.208, 3.607, 6.224], [2.001, 6.512, 8.445], [0.108, 1.765, 7.574], [2.524, 10.424, 6.654], [1.679, 3.168, 10.591], [2.352, 1.389, 13.904], [3.033, 1.71, 12.446], [5.017, 9.204, 15.395], [7.524, 3.828, 12.763], [10.142, 4.735, 7.874], [2.964, 9.984, 8.173], [10.349, 9.873, 9.442], [4.73, 7.209, 10.988], [6.546, 8.843, 11.94], [0.076, 7.246, 5.08], [7.447, 6.301, 12.041], [6.92, 10.474, 6.092], [7.627, 8.311, 16.386], [5.449, 0.636, 6.426], [6.545, 5.991, 6.366], [4.216, 5.709, 11.232], [3.738, 6.014, 6.089], [5.057, 3.62, 7.84], [6.705, 4.366, 10.155], [7.717, 6.801, 5.61], [5.443, 2.107, 5.747], [2.614, 6.814, 5.256], [1.752, 9.341, 5.722], [2.033, 6.91, 10.01], [5.653, 4.68, 8.904], [9.348, 0.839, 7.065], [1.266, 7.563, 7.449], [8.573, 8.087, 10.503], [9.539, 5.99, 7.054], [3.376, 6.123, 7.674], [4.709, 9.684, 10.246], [0.081, 3.706, 10.547], [9.103, 8.836, 6.195], [3.744, 8.982, 14.415], [0.192, 1.808, 9.133], [10.342, 3.314, 7.094], [8.728, 8.221, 13.266], [6.837, 4.799, 11.746], [9.23, 7.217, 6.01], [2.346, 1.742, 10.968], [7.878, 7.871, 11.967], [4.317, 5.01, 9.79], [9.548, 4.208, 9.324], [10.235, 0.866, 10.377], [4.172, 0.146, 9.052], [5.0, 8.701, 11.496], [9.834, 2.404, 11.256], [0.297, 5.116, 11.351], [1.02, 7.414, 12.425], [1.439, 6.278, 11.453], [7.96, 9.428, 8.29], [1.162, 0.586, 11.195], [8.673, 0.251, 10.785], [6.523, 4.466, 5.798], [3.907, 4.44, 5.661], [3.986, 0.092, 5.907], [8.82, 9.443, 9.679], [1.427, 7.761, 5.832], [8.323, 10.082, 6.863], [5.256, 4.985, 12.273], [2.829, 5.544, 12.033], [5.176, 6.732, 5.899], [1.083, 5.178, 8.485], [6.45, 5.825, 8.016], [5.37, 0.556, 8.046], [7.783, 1.73, 19.724], [2.24, 8.291, 19.866], [7.575, 4.387, 22.097], [7.983, 1.134, 17.774], [3.99, 1.747, 19.769], [7.35, 6.058, 18.084], [7.576, 8.168, 23.476], [0.58, 6.921, 21.895], [4.075, 4.393, 22.107], [5.826, 5.503, 22.38], [4.073, 8.171, 23.482], [1.124, 8.564, 17.24], [5.826, 0.259, 22.389], [0.575, 4.392, 22.106], [9.325, 1.622, 23.869], [5.748, 3.599, 16.239], [2.324, 1.627, 23.876], [4.075, 2.923, 23.5], [5.825, 1.624, 23.867], [0.46, 7.195, 19.836], [7.561, 7.068, 19.777], [0.953, 6.092, 18.238], [2.325, 9.319, 23.913], [2.325, 4.071, 23.92], [5.567, 6.259, 16.123], [0.746, 0.577, 18.17], [9.322, 4.067, 23.918], [0.578, 9.646, 22.097], [4.068, 1.674, 21.913], [7.064, 3.395, 18.514], [2.324, 6.876, 23.86], [8.922, 3.902, 15.925], [7.574, 1.669, 21.911], [9.337, 5.862, 20.31], [2.29, 2.964, 20.138], [2.88, 7.72, 14.951], [9.365, 2.954, 19.916], [5.704, 4.776, 17.91], [3.775, 0.644, 18.081], [4.063, 6.922, 21.896], [7.53, 2.611, 16.448], [0.577, 8.169, 23.481], [5.827, 9.315, 23.908], [2.325, 0.265, 22.394], [7.575, 9.642, 22.09], [9.256, 8.164, 19.356], [5.912, 8.161, 19.102], [4.074, 9.646, 22.097], [2.292, 9.831, 18.46], [0.575, 2.922, 23.501], [2.389, 4.426, 18.72], [9.326, 6.872, 23.848], [0.539, 1.862, 19.738], [9.325, 5.503, 22.38], [2.325, 5.509, 22.385], [4.085, 7.191, 19.773], [5.847, 0.981, 20.194], [5.828, 4.069, 23.919], [3.725, 8.347, 17.745], [2.366, 0.432, 20.262], [5.823, 6.875, 23.847], [0.577, 1.674, 21.914], [7.575, 2.92, 23.497], [2.399, 5.741, 20.305], [9.315, 0.456, 20.248], [9.324, 9.312, 23.906], [2.328, 5.072, 16.282], [2.38, 7.037, 16.838], [9.327, 0.259, 22.39], [4.246, 3.43, 18.607], [7.574, 6.916, 21.893], [5.82, 8.033, 16.937], [3.868, 5.942, 18.202], [4.076, 4.743, 14.608], [0.85, 3.27, 18.126], [7.933, 6.332, 14.887], [0.75, 1.353, 14.011], [9.347, 4.625, 18.294], [4.104, 8.919, 12.828], [3.017, 2.474, 14.896], [9.332, 9.678, 17.524], [8.15, 1.649, 12.891], [2.852, 10.382, 14.464], [5.729, 5.816, 20.212], [0.791, 3.169, 15.78], [4.767, 1.161, 15.958], [0.417, 9.362, 13.187], [7.086, 1.415, 15.011]]}, "structure_after_r2SCAN": {"cell_angstrom": [10.5, 10.5, 29.0], "elements": "O O Si Si Si Si O Si O O O Si O O O O O O O O Si Si Si Si O O O O O O O Si O O O O O O Si O Si O O O Si Si Si Si O O Si Si Si O O O Si O O O O O O Si Si Si O O O O O O Hf O O O Hf O Hf O O Hf Hf O Hf O O O O Hf O Hf Hf O O O O O O O O O O O O O O O O Hf O O Hf Hf O Hf O O O O Hf Hf Hf O Hf Hf Hf Hf O O O O O O Hf O O O O Hf Hf O O Hf O Sr O Sr O Sr O O Sr Sr O O Sr Sr Sr O", "tags": "0100001111100111010100100100001000100110110110111110111110110001001100001121112222212221222111221122212121111112122221121212122112112221121121211111111111111111", "positions_angstrom": [[1.488, 1.186, 6.88], [3.505, 1.384, 9.877], [5.208, 3.607, 6.224], [2.001, 6.512, 8.445], [0.108, 1.765, 7.574], [2.524, 10.424, 6.654], [1.674, 3.201, 10.487], [2.307, 1.703, 13.872], [3.012, 1.925, 12.41], [5.12, 9.604, 15.193], [7.625, 3.838, 12.647], [10.142, 4.735, 7.874], [2.964, 9.984, 8.173], [10.389, 9.87, 9.435], [4.664, 7.26, 11.125], [6.577, 8.869, 11.914], [0.076, 7.246, 5.08], [7.464, 6.358, 12.039], [6.92, 10.474, 6.092], [7.655, 8.812, 16.17], [5.449, 0.636, 6.426], [6.545, 5.991, 6.366], [4.229, 5.725, 11.243], [3.738, 6.014, 6.089], [5.057, 3.62, 7.84], [6.715, 4.388, 10.131], [7.717, 6.801, 5.61], [5.443, 2.107, 5.747], [2.614, 6.814, 5.256], [1.752, 9.341, 5.722], [2.025, 6.906, 10.009], [5.653, 4.68, 8.904], [9.348, 0.839, 7.065], [1.266, 7.563, 7.449], [8.592, 8.078, 10.443], [9.539, 5.99, 7.054], [3.376, 6.123, 7.674], [4.788, 9.642, 10.142], [0.076, 3.712, 10.538], [9.103, 8.836, 6.195], [3.82, 9.374, 14.284], [0.167, 1.808, 9.127], [10.342, 3.314, 7.094], [8.805, 8.344, 13.177], [6.881, 4.839, 11.719], [9.23, 7.217, 6.01], [2.348, 1.8, 10.94], [7.926, 7.919, 11.916], [4.33, 5.071, 9.784], [9.542, 4.227, 9.325], [10.261, 0.861, 10.381], [4.172, 0.146, 9.052], [5.031, 8.773, 11.464], [9.86, 2.404, 11.255], [0.303, 5.107, 11.375], [1.019, 7.417, 12.427], [1.44, 6.282, 11.452], [7.96, 9.428, 8.29], [1.197, 0.616, 11.195], [8.689, 0.257, 10.737], [6.523, 4.466, 5.798], [3.907, 4.44, 5.661], [3.986, 0.092, 5.907], [8.856, 9.45, 9.654], [1.427, 7.761, 5.832], [8.323, 10.082, 6.863], [5.297, 5.004, 12.25], [2.833, 5.538, 12.032], [5.176, 6.732, 5.899], [1.083, 5.178, 8.485], [6.45, 5.825, 8.016], [5.37, 0.556, 8.046], [7.754, 2.394, 19.558], [2.182, 8.95, 19.588], [7.533, 5.1, 21.899], [7.996, 1.737, 17.64], [3.935, 2.384, 19.572], [7.25, 6.722, 17.886], [7.534, 8.881, 23.278], [0.539, 7.634, 21.697], [4.034, 5.106, 21.909], [5.784, 6.217, 22.182], [4.032, 8.884, 23.284], [1.136, 9.209, 16.859], [5.784, 0.973, 22.191], [0.534, 5.105, 21.908], [9.283, 2.335, 23.671], [5.709, 4.066, 16.062], [2.283, 2.34, 23.678], [4.033, 3.636, 23.302], [5.784, 2.337, 23.669], [0.417, 7.86, 19.643], [7.538, 7.742, 19.594], [0.902, 6.759, 18.034], [2.284, 10.032, 23.715], [2.284, 4.785, 23.722], [5.553, 6.716, 15.934], [0.699, 1.207, 17.937], [9.28, 4.78, 23.72], [0.536, 10.359, 21.899], [4.026, 2.387, 21.715], [7.055, 4.022, 18.313], [2.282, 7.59, 23.662], [8.884, 4.468, 15.776], [7.532, 2.382, 21.713], [9.285, 6.551, 20.105], [2.24, 3.613, 19.933], [2.894, 8.13, 14.75], [9.33, 3.629, 19.741], [5.654, 5.337, 17.701], [3.739, 1.294, 17.867], [4.022, 7.635, 21.698], [7.51, 3.149, 16.287], [0.536, 8.882, 23.283], [5.786, 10.028, 23.71], [2.284, 0.978, 22.196], [7.534, 10.355, 21.892], [9.229, 8.827, 19.102], [5.899, 8.834, 18.912], [4.032, 10.359, 21.899], [2.254, 10.483, 18.191], [0.534, 3.635, 23.303], [2.341, 5.064, 18.522], [9.285, 7.585, 23.65], [0.488, 2.504, 19.531], [9.284, 6.216, 22.182], [2.283, 6.222, 22.187], [4.062, 7.858, 19.581], [5.799, 1.645, 20.004], [5.787, 4.782, 23.721], [3.72, 8.971, 17.502], [2.322, 1.079, 20.035], [5.782, 7.588, 23.649], [0.535, 2.387, 21.716], [7.534, 3.633, 23.299], [2.351, 6.422, 20.098], [9.294, 1.136, 20.067], [9.282, 10.026, 23.708], [2.319, 5.588, 16.209], [2.373, 7.617, 16.682], [9.285, 0.972, 22.192], [4.208, 4.073, 18.441], [7.532, 7.629, 21.695], [5.887, 8.484, 16.785], [3.866, 6.585, 18.028], [4.005, 5.158, 14.522], [0.782, 3.912, 17.939], [7.935, 6.676, 14.844], [0.718, 1.575, 14.014], [9.304, 5.273, 18.11], [4.12, 9.288, 12.691], [2.946, 2.864, 14.795], [9.316, 10.293, 17.21], [8.127, 1.636, 12.832], [2.928, 10.751, 14.426], [5.697, 6.508, 20.039], [0.742, 3.661, 15.607], [4.81, 1.575, 15.766], [0.606, 9.385, 13.351], [7.135, 1.803, 14.96]]}, "run_times": ["melt and quench of 2 cells with the learned potential PET-MAD, 64 runs (160 atoms): 2,060 to 5,392 s each on 4 vCPUs (AMD EPYC, Intel Xeon).", "r²SCAN relaxation, 127 runs (160 atoms): 83 to 706 s each on 16 vCPUs (AMD EPYC, Intel Xeon).", "HSE06 single point, 4 runs (160 atoms): 406 to 810 s each on 16 vCPUs (AMD EPYC, Intel Xeon)."]}